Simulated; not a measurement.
{"formula": "CuScSnTe3", "space_group": "P2_1/m", "property": "Mössbauer parameters", "of": {"nucleus": "119Sn"}, "method": {"name": "r²SCAN+rVV10", "program": "dft", "known_error": "In our tests its isomer shifts missed 27 measured ones by 0.12 mm/s on average, and its splittings were typically a quarter off, and too large for tin(II)."}, "notes": ["The parameters are for atoms at rest. Velocities are for the γ ray of 23.87 keV. The splitting has the sign of eQVzz, for the excited level's tabulated quadrupole moment Q of −132 mb (Stone, IAEA, INDC(NDS)-0833, 2021).", "The isomer shift is against CaSnO₃ or SnO₂, from the density at the nucleus by a straight line that is fitted to the measured shifts of 27 sites. How well it ranks similar crystals hasn't been tested.", "Spin–orbit coupling is left out, which can move the gradients at and beside Sn and Te. In our tests it moved some heavy elements' by next to nothing, and Bi's in Bi₂Se₃ by over half.", "The remaining notes are on the crystal's structure and ground state.", "r²SCAN+rVV10 puts Cu's and Ag's filled d levels too high, so such a compound's gap is typically 0.6 to 1.1 eV too narrow, and can close."], "values": {"sites": {"Sn": {"isomer_shift_mm_per_s": 3.73, "quadrupole_splitting_mm_per_s": 0.43, "Vzz_1e21_V_per_m2": -5.04, "asymmetry": 0.42, "Vzz_axis": "along b"}}}, "structure": {"cell": {"a": 8.662, "b": 4.145, "c": 9.402, "beta": 105.02}, "sites": [["Cu", "2e", 0.0739, 0.25, 0.0756], ["Sc", "2e", 0.6778, 0.25, 0.6681], ["Sn", "2e", 0.1934, 0.25, 0.7435], ["Te", "2e", 0.0972, 0.25, 0.3642], ["Te", "2e", 0.5649, 0.25, 0.3436], ["Te", "2e", 0.7585, 0.25, 0.9845]], "relaxed_in": "r²SCAN+rVV10", "starting_structure": "a calculated one from the Alexandria database"}, "ground_state": {"method": "r²SCAN+rVV10", "program": "dft", "energy_above_hull_meV_per_atom": 50, "magnetic_order": "none"}, "notes_on_the_results": {"notes": ["By Löwdin's projections, Sn's valence shell holds 1.92 s and 1.79 p electrons, of which the p orbital along the axis of Vzz holds 0.63 electrons, and the two across it 0.58 each on average. These counts move charge from anions to cations, so they compare only between sites with like neighbours, and to about 0.03 electron. In our tests an imbalance of under 0.2 electron followed the gradient poorly. In a few test crystals an s electron was worth about +3.6 mm/s of shift, and a p electron −0.4."]}, "run_times": {"this_property": ["r²SCAN+rVV10 single point with electric field gradients (12 atoms, 120 k-points): 15 s on 16 vCPUs (AMD EPYC).", "r²SCAN+rVV10 single point (12 atoms, 120 k-points): 19 s on 16 vCPUs (AMD EPYC).", "Together these used 9.1 vCPU-minutes."]}}